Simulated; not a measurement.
{"property": "capture of carriers at a defect's level", "host": "α-Al₂O₃", "formula": "Al2O3", "space_group": "R-3c", "defect": "C on a site of Al next to an interstitial H", "symbol": "C_Al–H_i", "level": "(+1/0)", "method": "Every value is calculated by DFT, and not measured, in our plane-wave PAW DFT code. Each is under its method's name: the screened hybrid HSE06; DD-r²SCAN, which is r²SCAN with a share of 1/ε∞ = 0.322 of unscreened exact exchange; the middle-range hybrid HISS; or plain r²SCAN, whose gap is too narrow. The cell has 190 sites, on r²SCAN's lattice, with one mean-value k-point and smooth cutoffs centred on 510 eV (HSE06 and HISS) and 540 eV (DD-r²SCAN and r²SCAN). Each charge's start came from a search of many sites, shapes and spins in r²SCAN and HSE06, on an earlier build. HSE06 relaxed those starts. To find two states that a downhill path joins, one charge's structure is then given the other charge and relaxed. Each method relaxed both states at those spins, and followed each along the line through the minima, with closed shells kept unpolarised. Lower electronic states were searched for at both minima's structures, and not at the other points. The points take a looser SCF tolerance than the default, which moved a test's energy by under 0.2 meV. Where the carrier leaves its orbital on the defect, the difference of the two curves is extended as a straight line. Levels have Kumagai and Oba's correction (Phys. Rev. B 89, 195205), and count from that method's own band edges. The ions beyond the cell are added, as a second vibration that a point charge displaces, to the relaxation energies, Huang–Rhys factors, light, barriers and cross-sections. Cross-sections follow Alkauskas, Yan and Van de Walle (Phys. Rev. B 90, 075202), on each method's anharmonic curves. All take HSE06's electron–phonon coupling with the bands within 26 meV of the edge, uncorrected for the cell's charge, and a point charge's Sommerfeld factor at HSE06's harmonic mean mass. That analysis is by our own code. There is no spin–orbit coupling, dispersion term, vibrational entropy or narrowing of the gap by vibrations.", "lab_check": {"result": "This kind missed most of the marks that were set before it was compared with measurements. Only its levels passed. The figures are HSE06's, mostly for Si, Ge and GaN, and no gate oxide or silicon nitride was checked.", "levels": "Passed in HSE06 and DD-r²SCAN, and missed in the other two. 55 of 57 were found, and missed by 0.13 eV on average (10% of the gap), and by up to 0.67. DD-r²SCAN's missed by 0.13, HISS's by 0.18 and r²SCAN's by 0.28. Differences within a host missed by 0.14 eV, which is 90% of their mean size, though those over 0.2 eV had the right sign in 93% of pairs. The only three in oxides (Ga₂O₃ and ZnO) were all about 0.4 eV too shallow (34 to 71% of their depth). HSE06's gaps of GaN and AlN are 8% too narrow, and the other hybrids' 5 to 16% too wide. Oxides' gaps may be further off.", "relaxation_energies": "Missed. 20 were too large by 0.17 eV on average (53% of the measured mean), as an offset and not a factor, and the other hybrids' were larger still. In GaN about 0.07 eV of that comes from how the measured ones are defined. Changes within a host were good to 28%, and those over 0.1 eV had the right sign in 96% of pairs. Ten phonon energies were 37% too low, largely as they leave out the ions beyond the cell.", "light": "Missed. All 16 energies were too low, by 0.45 eV on average (17%; DD-r²SCAN's missed by 12% and HISS's by 11%) and by up to 1.3 in ZnO, though changes over 0.2 eV within a host all had the right sign. Ten widths in GaN were within 11% on average, but their order was unreliable.", "cross_sections": "Missed badly. 30 of 44 got a value. The 16 that release under three times their relaxation energy were off by a median factor of 10, and by up to 10⁵. The other 14 were off by a median factor of about 6,000, and by up to 10¹⁰ or more, nearly all too low, as were all 7 at attractive centres.", "barriers": "Missed. The cross-sections' own had a value for only 11, which missed by 0.02 eV on average, or as much as their size. Of the 16 classical barriers on the curves, 8 were under 0.1 eV, and the rest were 0.12 to 2.3 eV. So a high barrier or a small cross-section here doesn't show that the real capture is slow."}, "known_error": "A random sample, of 69 levels of 25 defects, was repeated in HSE06 in a cell about twice as large, at one k-point. In gaps over 2 eV the levels moved by 0.3% of the gap on average, the relaxation energies by 1.5% of their mean and the barriers by 5% of theirs. In narrower gaps those were 1.3%, 7% and 27%, the last mostly in a few cases. Cross-sections typically moved under twofold, but at worst by over 10⁵ (in Ge). By the later, fuller set of those repeats, about one in nine distances between the minima, and one in seven Huang–Rhys factors, moved by 10% or more. Searching 26 crossings in all coordinates changed their barriers by about 20% of their mean, and lowered 5 by over 0.1 eV. In a small cell, VASP's HSE06 repeated 172 sums of the two relaxation energies to 0.3% of their mean in the wider gaps, and to 0.5% in the narrower. In one more it ended in another electronic state, and was 55% higher. A barrier that rests on an extended curve is rough. Searching 61 defects again, with three times the random moves, found a lower state at 7 of their 183 stable charges (4%).", "definitions": "Q is the mass-weighted distance along the straight line from the higher charge's minimum (x = 0) to the lower's (x = 1). A charge's relaxation energy is its energy at the other's structure above its own minimum. Its phonon energy is from the cell's curvature along Q about that minimum, and its Huang–Rhys factor counts the phonons in its relaxation. A barrier on the curves is the least classical energy at which the two states meet, with the carrier at its band's edge. Tunnelling or a crossing off the line can make a real activation energy far lower, and a repulsive centre's field adds to it. Marcus's is (released − λ)²/4λ, for the mean relaxation energy λ, where the two are within twofold. A capture is inverted if it releases more than the final charge's relaxation energy. Light's energies are vertical ones, between the level and that band's edge. They're given where they lie in the gap and both charges keep the carrier on the defect, and don't show that it glows. A width is at half height, for a Gaussian. It takes one vibration along the line for all those in the cell, and so is narrower than they would give wherever soft and stiff ones both take part. A cross-section is for direct capture by many phonons alone, into one final structure, and is the coefficient over √(3kT/m), with the density-of-states mass. It leaves out capture through excited or hydrogen-like states, other vibrations, Auger capture and light, so a real one can be far larger. The carrier is taken to be in its band, though many oxides trap holes by themselves. A host's atom between the sites, with an empty site beside it, has sometimes just swung aside by about 1 Å, with its bonds whole. A small v is a vacancy.", "notes_with_values_in_HSE06_unless_they_name_another_method": ["Some of these results are doubtful; see the notes after them."], "band_gap_eV": {"HSE06": 8.11, "DD-r²SCAN": 10.15, "HISS": 9.45, "r²SCAN": 7.15}, "level_above_valence_band_eV": {"HSE06": 2.23, "DD-r²SCAN": 3.35, "HISS": 2.85, "r²SCAN": 1.44}, "distance_between_the_minima_u½Å": {"HSE06": 1.7, "DD-r²SCAN": 1.77, "HISS": 1.76, "r²SCAN": 1.67}, "longest_move_of_an_atom_Å": {"HSE06": 1.0, "DD-r²SCAN": 1.09, "HISS": 1.08, "r²SCAN": 0.98}, "part_of_each_relaxation_energy_from_ions_beyond_the_cell_eV": 0.39, "states": [{"charge": 1, "net_spin_μB": 1, "structure_in_HSE06": "One C lies 0.72 Å from a 6-fold site of Al, with 3 O at 1.37 to 1.39 Å and 1 H at 1.72 Å. One H lies between the sites, with 1 O at 0.98 Å. Those two atoms are 1.72 Å apart.", "relaxation_energy_eV": {"HSE06": 2.02, "DD-r²SCAN": 2.55, "HISS": 2.56, "r²SCAN": 1.53}, "phonon_energy_meV": {"HSE06": 193, "DD-r²SCAN": 187, "HISS": 189, "r²SCAN": 190}, "Huang_Rhys_factor": {"HSE06": 12.0, "DD-r²SCAN": 15.0, "HISS": 15.0, "r²SCAN": 9.6}}, {"charge": 0, "net_spin_μB": 0, "structure_in_HSE06": "One C lies 0.65 Å from a 6-fold site of Al, with 1 H at 1.04 Å and 3 O at 1.43 Å. One H lies between the sites, with 1 C at 1.04 Å, 6 O at 1.91 to 1.96 Å and 1 Al at 2.17 Å. Those two atoms are 1.04 Å apart.", "relaxation_energy_eV": {"HSE06": 4.62, "DD-r²SCAN": 5.06, "HISS": 5.05, "r²SCAN": 4.51}, "phonon_energy_meV": {"HSE06": 145, "DD-r²SCAN": 151, "HISS": 151, "r²SCAN": 144}, "Huang_Rhys_factor": {"HSE06": 33.0, "DD-r²SCAN": 35.0, "HISS": 35.0, "r²SCAN": 32.0}}], "electron_capture": {"reaction": "C_Al–H_i(+1) + e⁻ → C_Al–H_i(0)", "centre": "attractive", "energy_released_eV": {"HSE06": 5.88, "DD-r²SCAN": 6.8, "HISS": 6.6, "r²SCAN": 5.71}, "Marcus's_barrier_eV": {"DD-r²SCAN": 0.59, "HISS": 0.51}, "emitted_light_eV": {"HSE06": 1.26, "DD-r²SCAN": 1.74, "HISS": 1.55, "r²SCAN": 1.2}, "its_width_at_0_K_eV": {"HSE06": 0.9, "DD-r²SCAN": 0.88, "HISS": 0.87, "r²SCAN": 0.94}, "absorbed_light_that_frees_the_carrier_eV": {"HSE06": 7.9, "DD-r²SCAN": 9.35, "HISS": 9.15}, "doubts_on_the_cross_section": "An attractive centre often captures much faster through its hydrogen-like states.", "direct_multiphonon_cross_section_at_300_K_cm²": {"HSE06": 4.5e-16, "DD-r²SCAN": 8.5e-18, "HISS": 4.3e-17, "r²SCAN": 7.4e-16}, "its_range_among_the_hybrids_in_decades": 1.7, "in_HSE06": {"coupling_eV_per_u½Å": 0.043, "coupling_taken_at": "C_Al–H_i(0)", "Sommerfeld_factor_at_300_K": 10.0, "coefficient_at_300_K_cm³_per_s": 8.5e-09, "cross_section_cm²": {"150 K": 8.7e-16, "450 K": 3.3e-16}, "its_activation_energy_near_300_K_eV": -0.02}}, "hole_capture": {"reaction": "C_Al–H_i(0) + h⁺ → C_Al–H_i(+1)", "centre": "neutral", "energy_released_eV": {"HSE06": 2.23, "DD-r²SCAN": 3.35, "HISS": 2.85, "r²SCAN": 1.44}, "barrier_on_the_curves_eV": {"HSE06": 0.02, "DD-r²SCAN": "not found, as the level stops moving", "HISS": 0.04, "r²SCAN": 0.0}, "Marcus's_barrier_eV": {"DD-r²SCAN": 0.01, "HISS": 0.06}, "emitted_light_eV": {"HSE06": 0.21, "DD-r²SCAN": 0.8, "HISS": 0.29}, "its_width_at_0_K_eV": {"DD-r²SCAN": 0.62}, "absorbed_light_that_frees_the_carrier_eV": {"HSE06": 6.86, "DD-r²SCAN": 8.41, "HISS": 7.9, "r²SCAN": 5.95}, "direct_multiphonon_cross_section_at_300_K_cm²": {"HSE06": 6.4e-16, "HISS": 5.3e-16, "r²SCAN": 1.1e-15}, "its_range_among_the_hybrids_in_decades": 0.1, "in_HSE06": {"coupling_eV_per_u½Å": 0.011, "coupling_taken_at": "C_Al–H_i(+1)", "Sommerfeld_factor_at_300_K": 1.0, "coefficient_at_300_K_cm³_per_s": 5.1e-09, "cross_section_cm²": {"150 K": 9e-16, "450 K": 5.2e-16}, "its_activation_energy_near_300_K_eV": -0.01}}, "agreement_between_methods": {"the_level_lies": {"in the gap's lower half": "HSE06, DD-r²SCAN, HISS and r²SCAN"}, "the_lower_barrier_on_the_curves_is": {"the hole's": "HSE06, HISS and r²SCAN"}, "the_electron's_capture_is": {"inverted": "HSE06, DD-r²SCAN, HISS and r²SCAN"}, "the_hole's_capture_is": {"inverted": "HSE06, DD-r²SCAN and HISS", "not inverted": "r²SCAN"}, "range_of_λ_among_the_hybrids_as_percent_of_its_mean": 13}, "atoms_in_HSE06": {"orbital_that_takes_the_carrier": "By Löwdin's projections at x = 0.44 and one k-point, which can make like atoms differ, it has 36% on C1 (mostly p), 14% on O1 (mostly p), 10% on O4 (mostly p), 10% on H1 (mostly s), 8% on O3 (mostly p) and 6% on O2 (mostly p), and 0% on the half of the atoms that is furthest from the defect.", "bonds_and_near_distances_that_change_most_Å_from_+1_to_0": ["O1–H1 0.984 → 1.908", "C1–H1 1.724 → 1.043", "O1–Al1 2.045 → 1.892", "Al2–O7 1.912 → 2.016", "Al2–O1 1.870 → 1.767", "O1–Al3 1.871 → 1.774"], "columns": "atom | place at x = 0, in Å from the defect's middle | move to x = 1, in Å | moments at x = 0 and 1, in μB | Bader charges likewise", "nearest_atoms": ["H1 | -0.35 0.32 -0.72 | 0.70 -0.64 0.33 | 0.04 0.00 | 0.60 0.17", "C1 | 0.35 -0.32 0.72 | -0.01 -0.01 -0.07 | 0.50 0.00 | 1.63 1.43", "O1 | -0.42 1.03 -1.40 | 0.01 0.02 -0.09 | 0.03 0.00 | -1.53 -1.69", "O2 | 1.07 -1.46 0.92 | 0.03 -0.02 0.07 | 0.09 0.00 | -1.43 -1.43", "O3 | 0.98 0.90 0.95 | -0.01 0.02 0.05 | 0.10 0.00 | -1.42 -1.43", "O4 | -1.02 -0.37 0.96 | -0.02 -0.03 0.04 | 0.11 0.00 | -1.42 -1.43", "O5 | -0.45 -1.62 -1.47 | -0.01 -0.04 -0.01 | 0.01 0.00 | -1.69 -1.69", "Al1 | 0.40 -0.39 -2.63 | -0.05 0.07 0.07 | 0.01 0.00 | 2.59 2.59", "Al2 | 0.33 2.48 -0.50 | -0.04 -0.11 -0.06 | 0.01 0.00 | 2.59 2.58", "Al3 | -2.09 1.06 -2.24 | 0.06 0.00 0.04 | 0.00 0.00 | 2.59 2.59", "O6 | 1.87 -0.33 -1.47 | 0.04 -0.02 -0.01 | 0.01 0.00 | -1.70 -1.70", "O7 | 1.08 3.60 0.86 | -0.01 -0.01 -0.01 | 0.00 0.00 | -1.73 -1.72"]}, "curves_in_HSE06": {"columns": "x | Q in u½Å | the cell's energy in eV above its own minimum, of C_Al–H_i(+1) | of C_Al–H_i(0). Brackets mark a point that the curve leaves out, as one charge's electrons are changing their state there or before it, and a dash one that wasn't obtained.", "points": ["-0.35 | -0.60 | 2.607 | 8.063", "-0.27 | -0.46 | 1.422 | 6.684", "-0.19 | -0.32 | 0.625 | 5.652", "-0.13 | -0.22 | 0.258 | 5.067", "0.00 | 0.00 | 0.000 | 4.228", "0.11 | 0.19 | 0.120 | 3.689", "0.22 | 0.38 | 0.369 | 3.164", "0.33 | 0.57 | 0.632 | 2.592", "0.44 | 0.75 | 0.854 | 1.981", "0.56 | 0.94 | 1.025 | 1.371", "0.67 | 1.13 | 1.160 | 0.818", "0.78 | 1.32 | 1.284 | 0.378", "0.89 | 1.51 | 1.429 | 0.096", "1.00 | 1.70 | 1.628 | 0.000", "1.13 | 1.92 | 1.975 | 0.133", "1.29 | 2.19 | 2.516 | 0.566", "1.47 | 2.50 | 3.301 | 1.346", "1.69 | 2.87 | 4.374 | 2.592"]}, "host_crystal": {"primitive_cell_Å": ["-4.7596 0.0000 0.0000", "2.3798 -4.1219 0.0000", "-2.3798 1.3740 4.3321"], "supercell_matrix": [[-2, -3, -1], [0, 2, -1], [3, 0, -1]], "nearest_image_Å": 12.7, "means_over_directions_in_r²SCAN": {"optical_permittivity": 3.1, "static_permittivity": 10.1, "mean_longitudinal_optical_phonon_meV": 108}, "masses_of_one_band_and_valley_in_HSE06": {"electron": {"density_of_states": 0.38, "harmonic_mean": 0.38}, "hole": {"density_of_states": 2.1, "harmonic_mean": 0.9}}}, "notes_on_the_results": {"notes_with_values_in_HSE06_unless_they_name_another_method": ["This C_Al–H_i(+1) lies 0.09 eV above the lowest that was found at that charge, and so is metastable. The level between the two charges' lowest states is at 2.32 eV from the valence band's edge.", "C_Al–H_i(+1) is never the lowest charge (a negative U), by at least 1.12 eV: +2 and 0 are equal at 3.44 eV from the valence band's edge.", "In HSE06, HISS and r²SCAN the carrier moves to other atoms on the way to the valence band, and the curves follow it. Its first orbital might give a lower barrier.", "In HSE06, DD-r²SCAN, HISS and r²SCAN an atom moves by over 0.6 Å, so one straight vibration describes the change only roughly.", "In DD-r²SCAN the level stops moving along the line before it reaches the valence band. An excited state, which an extended curve may follow, or other motions could still take it there, so this doesn't show that holes are captured slowly.", "In DD-r²SCAN the carrier moves to other atoms on the way to the valence band, and the curves follow it. Its first orbital might still reach the band."]}, "run_times": ["HSE06 relaxation and search for lower electronic states in our DFT code, 4 runs (191 atoms): 20 to 30 s each on one H100.", "HSE06 in our DFT code: both charges' relaxations, the points of both curves, and the searches for lower electronic states (191 atoms): 210 s on one H100.", "HSE06 relaxation of the perfect supercell, and band edges in the primitive cell, in our DFT code (190 atoms): 22 s on one H200.", "HSE06 electron–phonon couplings with the band edges in our DFT code (191 atoms): 107 s on one H100.", "DD-r²SCAN in our DFT code: both charges' relaxations, the points of both curves, and the searches for lower electronic states (191 atoms): 257 s on one H100.", "DD-r²SCAN relaxation of the perfect supercell, and band edges in the primitive cell, in our DFT code (190 atoms): 14 s on one H200.", "HISS in our DFT code: both charges' relaxations, the points of both curves, and the searches for lower electronic states (191 atoms): 297 s on one H100.", "HISS relaxation of the perfect supercell, and band edges in the primitive cell, in our DFT code (190 atoms): 28 s on one H200.", "r²SCAN in our DFT code: both charges' relaxations, the points of both curves, and the searches for lower electronic states (191 atoms): 793 s on 32 vCPUs (Intel Xeon 6975P-C).", "r²SCAN relaxation of the perfect supercell, and band edges in the primitive cell, in our DFT code (190 atoms): 12 s on 32 vCPUs (AMD EPYC)."]}